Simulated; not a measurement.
{"formula": "La2Hf2O7", "space_group": "Cmc2_1", "property": "Seebeck coefficient against doping and temperature", "of": {"carriers": "holes"}, "method": {"name": "Boltzmann equation at a constant relaxation time, on HSE06's bands with spin–orbit coupling, as our own script fitted them to its levels and r²SCAN's", "program": "The DFT code and BoltzTraP2 26.3.1", "known_error": "In our only tests with gaps over 1 eV in r²SCAN, on three oxides and TiCoSb, whose gaps reach 2.2 eV, it fell short of all 14 measured coefficients, typically by a third. Our checks add no k-points between the lines that a note describes, so a value can occasionally be off by several times what they show, above all where many bands cross near an edge, as in a supercell."}, "notes": ["Each mass is that of one parabolic band with as many holes and the same conductivity or Seebeck coefficient.", "The values without an axis are for grains of all orientations side by side.", "While one sign of carrier conducts, the coefficient depends on how the relaxation time changes with energy, and not on its length. The second set of values has scattering in proportion to the density of states, which in doped crystals missed measurements by more, nearly always falling short, and sometimes had the wrong sign.", "Doping only moves the Fermi level in the static crystal's bands, which is crude at 10²¹ per cm³. Phonon drag and polarons are left out, and whether the crystal can be so doped or so heated isn't calculated.", "The remaining notes are on the crystal's structure and ground state.", "The gap in r²SCAN is typically 20 to 30% too narrow, by our tests."], "caution": "Some of these results are doubtful; see the notes after them.", "values": {"net_doping_per_cm3": [1e+18, 1e+19, 1e+20, 1e+21], "seebeck_coefficient_microvolt_per_K": {"300 K": [707, 509, 315, 150], "600 K": [799, 601, 403, 210], "900 K": [840, 641, 443, 246]}, "seebeck_coefficient_with_scattering_by_density_of_states_microvolt_per_K": {"300 K": [629, 431, 237, 78], "600 K": [740, 542, 345, 161], "900 K": [800, 601, 404, 212]}, "seebeck_coefficient_by_axis_microvolt_per_K": {"a": {"300 K": [775, 577, 382, 202], "600 K": [843, 644, 446, 247], "900 K": [875, 676, 478, 279]}, "b": {"300 K": [635, 436, 239, null], "600 K": [728, 529, 332, null], "900 K": [null, null, null, null]}, "c": {"300 K": [715, 517, 322, 147], "600 K": [790, 592, 394, 198], "900 K": [822, 624, 426, 227]}}, "conductivity_over_relaxation_time_1e18_per_ohm_m_s": {"300 K": [0.0056, 0.056, 0.54, 4.5], "600 K": [0.0038, 0.038, 0.37, 3.4], "900 K": [0.0029, 0.029, 0.29, 2.7]}, "conductivity_over_relaxation_time_by_axis_1e18_per_ohm_m_s": {"a": {"300 K": [0.0036, 0.036, 0.36, 4.1], "600 K": [0.0038, 0.038, 0.38, 3.9], "900 K": [0.0035, 0.035, 0.35, 3.5]}, "b": {"300 K": [0.0044, 0.044, 0.41, 2.0], "600 K": [0.0016, 0.016, 0.16, null], "900 K": [null, null, null, null]}, "c": {"300 K": [0.0087, 0.087, 0.85, 7.5], "600 K": [0.0059, 0.059, 0.58, 5.3], "900 K": [0.0042, 0.042, 0.42, 3.9]}}, "fermi_level_below_the_valence_band_top_eV": {"300 K": [-0.15, -0.09, -0.03, 0.05], "600 K": [-0.37, -0.25, -0.13, 0.0], "900 K": [-0.6, -0.42, -0.25, -0.06]}, "conductivity_mass_in_electron_masses": {"300 K": [5.1, 5.1, 5.2, 6.2], "600 K": [7.5, 7.5, 7.5, 8.2], "900 K": [9.7, 9.8, 9.8, 10]}, "seebeck_mass_in_electron_masses": {"300 K": [5.2, 5.2, 5.3, 6.1], "600 K": [5.3, 5.3, 5.3, 5.2], "900 K": [4.9, 4.9, 4.8, 4.7]}, "highest_power_factor_over_relaxation_time_1e10_W_per_m_K2_s": {"300 K": 10, "600 K": 15, "900 K": 16}, "doping_at_that_power_factor_per_cm3": {"300 K": 1e+21, "600 K": 1e+21, "900 K": 1e+21}, "seebeck_coefficient_at_that_power_factor_microvolt_per_K": {"300 K": 150, "600 K": 210, "900 K": 246}, "gap_of_these_bands_eV": 5.62}, "structure": {"cell": {"a": 4.076, "b": 27.328, "c": 5.754}, "sites": [["La", "4a", 0, 0.0572, 0], ["La", "4a", 0, 0.215, 0.4316], ["Hf", "4a", 0, 0.3418, 0.4513], ["Hf", "4a", 0, 0.446, 0.9676], ["O", "4a", 0, 0.0426, 0.4453], ["O", "4a", 0, 0.1495, 0.9508], ["O", "4a", 0, 0.2842, 0.6791], ["O", "4a", 0, 0.2911, 0.1886], ["O", "4a", 0, 0.39, 0.7403], ["O", "4a", 0, 0.4104, 0.2729], ["O", "4a", 0, 0.4866, 0.6432]], "relaxed_in": "r²SCAN", "starting_structure": "a guess, made by putting other elements into another crystal's structure, and relaxing or resizing it with learned potentials"}, "ground_state": {"method": "r²SCAN", "program": "dft", "energy_above_hull_meV_per_atom": 64, "magnetic_order": "none"}, "notes_on_the_results": {"notes": ["The holes are so heavy that they may hop rather than move in bands, which the calculation assumes.", "The bands are r²SCAN's, corrected by a fit to HSE06's own levels at 48 k-points. Near the edges the fit misses a point that is left out of it by about 12 meV, on average.", "The bands have a gap of 5.62 eV, against a gap of 4.49 eV in r²SCAN with spin–orbit coupling. HSE06 places f bands only roughly, so these results would be unreliable if the narrow f bands of La lay near a band edge, which this calculation doesn't tell.", "The sums count the calculated bands' states within 1.2 eV of the band edges, with BoltzTraP2's limit on the Fermi function's argument (fd._FD_XMAX) set to 60. For the second set, our script finds the mean squared velocity at each energy in bins of 0.005 meV, on up to eight randomly shifted k-meshes.", "BoltzTraP2 interpolated the bands from 245 k-points that symmetry leaves distinct, and misses further points near the edges by about 1 meV. The crystal's lattice planes lie up to 13.7 Å apart, so each k-point near a band edge was put on a line of 12 across the zone, at right angles to those planes. As a check, the sums were repeated with lines of half as many, and with a Fourier series that is smoother from one line to the next, each time with other random shifts. That changes the given tables of Seebeck coefficients and conductivities by 5% or less, with a coefficient's size taken as at least 86 μV/K and at most 500. Any that it changes by over 5%, or doesn't give, is null, as is an axis's coefficient wherever its conductivity is. So is any mass or power factor that rests on one, or itself changes by over 10%, or whose best doping isn't settled.", "The highest power factor is sought among the dopings of 10¹⁷ to 10²¹ per cm³ that give the coefficient the carriers' own sign, and leave the Fermi level within 0.5 eV of the gap. At 300, 600 and 900 K it is still rising at one of those limits.", "The remaining notes are on the crystal's structure and ground state.", "The crystal lies 64 meV per atom above another structure of this formula, one from the Materials Project in space group Fd-3m."]}, "run_times": {"this_property": ["r²SCAN+SOC single point with band energies, 4 runs (22 atoms, 40 k-points): from 39 s (bands at 6 k-points) to 3.6 min (bands at 40 k-points) on 16 vCPUs (Intel Xeon), summing to 7.0 min.", "Gaussian-process model of a hybrid's correction to the bands, 4 runs: 2 to 4 s each on 4 vCPUs (AMD EPYC), summing to 11 s.", "HSE06+SOC single point with band energies, 7 runs (22 atoms, 15 k-points, bands at 6 k-points, light settings): 94 s to 4.9 min each on 32 vCPUs, summing to 21 min.", "r²SCAN+SOC single point with band energies, 3 runs (22 atoms, 40 k-points): from 96 s (bands at 52 k-points) to 3.1 min (bands at 51 k-points) on 16 vCPUs (Intel Xeon), summing to 7.8 min.", "BoltzTraP2, band interpolation and Boltzmann transport, 3 runs (22 atoms, 58 bands): from 49 s to 56 s (both of those: 245 irreducible k-points) on 4 vCPUs (Intel Xeon), summing to 2.6 min.", "Together these used 15 vCPU-hours."]}}